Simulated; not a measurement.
{"material": "amorphous Ga₀.₈Si₀.₂O₁.₁₆N₀.₂₉ on GaN", "family": "amorphous insulators on GaN and silicon carbide", "design": {"channel": "GaN", "host": "Ga", "guest": "Si", "share": 0.2, "nitrogen": 0.2}, "what": "band alignment of amorphous Ga₀.₈Si₀.₂O₁.₁₆N₀.₂₉ on GaN(0001)", "method": "The line-up is the mean of 10 stacks in r²SCAN, and the insulator's edges are the median of 6 vibrating cells in dielectric-dependent PBE0. All were quenched with the learned potential PET-MAD. The channel's edges are HSE06's, with spin–orbit coupling. The code is our DFT code, but for the channel's lattice and spin–orbit shift and the permittivity, which are VASP's. The interfaces are abrupt, with no interlayer. A stack has a gap if r²SCAN gives it over 0.3 eV at its one k-point. The others are averaged in, and the barriers are unsound if they are the majority. The optical permittivity is from r²SCAN in VASP.", "check_against_measurements": {"summary": "Barriers for holes were compared with 18 photoemission values from three groups, mostly of simple oxides on GaN. A change of insulator within one group's values was 0.63 eV off, against 1.03 eV for predicting no change, but among the metal oxides alone it was hardly better than predicting no change. Barriers for electrons failed the same check (1.6 eV off, no better than no change), and oxynitrides, the interface's own dipole and the other properties are unchecked.", "properties": {"barrier for holes": {"bar": "missed, with an error in a change of 0.63 eV, where 0.5 was allowed and predicting no change gives 1.03", "least_change_taken_as_resolved": "0.65 eV"}}, "failed": {"barrier for electrons": "an error in a change of 1.63 eV, against a bar of 0.50 and 1.60 for predicting no change"}}, "known_limit": "Against 12 measured cases on GaN and SiC, ten of this method's conduction edges were within about 0.8 eV, as often high as low. MgO's was about 3 eV too low, and that of an oxide of Al and Ti 1.5 eV too high. So a change in the barrier for electrons between insulators was no better than predicting none.", "caveats": ["By our own rule, a cell is partly crystallised if its cations' strongest Bragg peak is over half a perfect crystal's. Glassy ones have 0.15 to 0.4 of it, and some lie between.", "The hybrid's gaps of these glasses can miss those of real films by about 2 eV either way. Silica's is 9.9 eV against a measured 8.9 (Afanas'ev and Stesmans, 2000), and MgO's barriers on GaN are 2.3 eV for holes and 0.1 for electrons, against a measured 1.2 and 2.8 (Supardan and colleagues, 2019)."], "against_photoemission": "This very pair wasn't compared. In the check's Ga₂O₃ on GaN, the insulator's conduction edge over the channel's valence edge is 0.38 eV below one group's measured value, and the barrier for holes is within 0.1 eV of one group's measured value. Nitrogen moves the valence edge, and this design may miss by another amount.", "percent_of_stacks_with_a_gap": 90.0, "channel_gap_ev": 3.154, "values": {"electron_barrier_ev": 0.82, "hole_barrier_ev": 0.377, "insulator_gap_ev": 4.351, "density_g_cm3": 4.208, "optical_permittivity": 3.296}, "standard_errors_of_sampling": {"electron_barrier_ev": 0.095, "hole_barrier_ev": 0.104, "insulator_gap_ev": 0.107, "density_g_cm3": 0.06, "optical_permittivity": 0.042}, "partly_crystallised_but_counted_with_the_rest": {"stacks": "0 of 10", "cells_of_the_glass": "0 of 6"}, "definitions": "The barrier for holes is the channel's valence edge less the insulator's, and that for electrons is the insulator's conduction edge less the channel's. By our own rule, the glass's valence edge passes over one filled level for every 20 anions, which in oxides usually puts it 0.2 to 0.7 eV under the highest, and with nitrogen can put it further. Its conduction edge passes over up to as many empty levels that are spread over fewer than ten atoms.", "run_times": ["r²SCAN and HSE06 on the channel's crystal in our DFT code (4 atoms): 11 s on 16 vCPUs (Intel Xeon).", "melt, quench and vibrations of the glass with PET-MAD, 6 runs (125 atoms): 1,916 to 2,799 s each on 4 vCPUs (AMD EPYC).", "r²SCAN relaxation of the glass in our DFT code, 6 runs (125 atoms): 270 to 774 s each on 16 vCPUs (AMD EPYC, Intel Xeon).", "levels of the glass in our DFT code, once with HSE06 and twice with dielectric-dependent PBE0, 6 runs (125 atoms): 382 to 780 s each on 16 vCPUs (AMD EPYC).", "melt and quench of the insulator on the channel with PET-MAD, 10 runs (311 atoms): 1,179 to 1,653 s each on 16 vCPUs (AMD EPYC).", "r²SCAN relaxation of the stack in our DFT code, 10 runs (401 atoms): 376 to 906 s each on 16 vCPUs (AMD EPYC, Intel Xeon)."]}